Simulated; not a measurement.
{"formula": "BaGe4O9", "space_group": "P321", "property": "band gap under pressure", "method": {"name": "r²SCAN, from cells of slightly less and more volume with the shape and atoms relaxed, at 0 K", "program": "dft", "known_error": "In our tests of r²SCAN on nine mostly stiff crystals without moments, the gap's dE/d ln V was on average 1.0 eV from the measured one and its dE/dP 7 meV per GPa, though a soft crystal's error per GPa can be many times that."}, "notes": ["The remaining notes are on the crystal's structure and ground state.", "The gap in r²SCAN is typically 20 to 30% too narrow, by our tests."], "values": {"gap_slope_with_pressure_meV_per_GPa": 64.2, "gap_slope_with_log_volume_eV": -6.34, "least_direct_gap_slope_with_log_volume_eV": -6.34, "hydrostatic_bulk_modulus_GPa": 98.8}, "structure": {"cell": {"a": 11.65, "c": 4.755}, "sites": [["Ba", "3e", 0.332, 0, 0], ["Ge", "1a", 0, 0, 0], ["Ge", "2d", "1/3", "2/3", 0.101], ["Ge", "3f", 0.821, 0, 0.5], ["Ge", "6g", 0.1498, 0.6625, 0.5916], ["O", "3f", 0.5179, 0, 0.5], ["O", "6g", 0.0636, 0.1518, 0.2352], ["O", "6g", 0.1115, 0.7868, 0.6916], ["O", "6g", 0.182, 0.5884, 0.8752], ["O", "6g", 0.2502, 0.5137, 0.3256]], "relaxed_in": "r²SCAN", "starting_structure": "a calculated one from the Materials Project"}, "ground_state": {"method": "r²SCAN", "program": "dft", "energy_above_hull_meV_per_atom": 0, "band_gap_eV": 4.04, "magnetic_order": "none"}, "notes_on_the_results": {"notes": ["With 2% less and more volume (steps of 0.02 in ln V), and the shape and atoms relaxed, the pressure changes by +2.05 and −1.90 GPa, which is a bulk modulus of 98.8 GPa. Each 1% of volume changes a by 0.36% and c by 0.28%.", "The r²SCAN gap changes by +124 meV when squeezed and by −129 meV when stretched, so dE/d ln V is −6.34 eV and dE/dP is 64.2 meV per GPa.", "The gap stays direct, so the least direct gap has nearly the same slope."]}, "run_times": {"this_property": ["r²SCAN relaxation in a fixed cell, 5 runs (42 atoms, 96 k-points): from 52 s (2 steps) to 3.8 min (6 steps) on 16 vCPUs, summing to 12 min.", "r²SCAN single point with band energies, 3 runs (42 atoms, 20 k-points, bands at 29 k-points): 28 to 31 s each on 16 vCPUs (AMD EPYC), summing to 89 s.", "Together these used 3.5 vCPU-hours."]}}